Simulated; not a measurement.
{"formula": "Ba3Si2N4", "space_group": "Imma", "property": "optical response and colour of a metal", "method": {"name": "r²SCAN", "program": "dft", "known_error": "In our tests on 21 metals, its reflectance near 633 nm missed the measured one by 4 percentage points in the median, but by 19 to 28 in copper, TiN and AuAl₂, and in an earlier test by 38 in VN."}, "notes": ["The spectrum is that of independent particles, without local fields or spin–orbit coupling. The free electrons' damping isn't calculated, but taken as 0.1 eV. The transitions between bands are smeared by 0.1 eV, and their lifetimes, which would smooth peaks and dips, are left out.", "A reflectance is a flat surface's at normal incidence, and the colour is that of its mirror reflection in daylight. They and ε are means over polarisations. The film is free-standing and has that mean ε, and the sunlight is AM1.5G. The sphere is far smaller than the wavelength, and a value for a range is a mean over photon energy. The dip is the lowest clear local minimum from 390 to 750 nm, and its place is only rough.", "The lowest plasmon is taken as the first energy at which ε₁ rises through zero with an ε₂ under 2, or under 5 if that zero is sharp. The strongest peak of energy loss can lie far higher."], "structure": {"cell": {"a": 5.65, "b": 16.087, "c": 7.677}, "sites": [["Ba", "4e", 0, 0.25, 0.0716], ["Ba", "8h", 0, 0.1067, 0.5658], ["Si", "8h", 0, 0.0353, 0.1388], ["N", "8g", 0.25, 0.0664, 0.25], ["N", "8h", 0, 0.0723, 0.9226]], "relaxed_in": "r²SCAN", "starting_structure": "a calculated one from the Alexandria database"}, "values": {"unscreened_plasma_energy_of_free_electrons_eV": 1.99, "least_unscreened_plasma_energy_over_polarisations_eV": 0.69, "polarisation_of_plasmon_and_onset": "along c", "lowest_plasmon_eV": 1.68, "interband_onset_eV": null, "width_of_clear_window_above_plasmon_eV": 0.0, "reflectance_percent": {"450 nm": 17, "550 nm": 13, "633 nm": 19, "650 nm": 19}, "permittivity_at_633_nm": {"ε1": 3.1, "ε2": 1.5}, "dip_in_reflectance": {"wavelength_nm": 560, "reflectance_percent": 13}, "interband_ε2": {"0.5 eV": 10, "0.75 eV": 9.3, "1 eV": 6.7, "1.25 eV": 3.8, "1.5 eV": 2.6, "2 eV": 1.4, "3 eV": 2.9, "5 eV": 3.6}, "colour_CIELAB": {"L*": 45, "a*": 7, "b*": -3, "C*": 8}, "sunlight_absorbed_by_an_opaque_piece_percent": 72, "daylight_through_a_10_nm_film_percent": 82, "width_of_hyperbolic_range_eV": 0.16, "absorption_of_a_small_sphere_in_water_um2_per_um3": {"400 to 700 nm": 9.8, "700 to 1350 nm": 16}, "mean_interband_ε2_from_800_to_2500_nm": 6.6}, "ground_state": {"method": "r²SCAN", "program": "dft", "energy_above_hull_meV_per_atom": 79, "magnetic_order": "none"}, "notes_on_the_results": {"notes": ["The free electrons' plasma energy is 1.99 eV (2.3 along a, 0.7 along b and 2.4 along c). The plasmon is given for light polarised along c, where the crystal conducts best. With the transitions between bands, the lowest plasmon lies at 1.68 eV, where that polarisation's ε₁ rises through zero and ε₂, with the free electrons' part, is 1.2. By axis, the lowest plasmons are: 2.08 eV along a, none under 8 eV (a zero at 0.21 eV is too damped) along b and 1.68 eV along c.", "Up to 8 eV, the mean ε₂ of the transitions between bands has local peaks of 3.1 at 2.8 eV and 4.4 at 5.8 eV. For light polarised along c, the ε₂ of the transitions between bands is already over 1 at 0.3 eV, the lowest energy that is looked at, so no onset is given. But it falls under 1 higher up. Counting only energies below 5 eV, it stays there longest from 1.72 eV, and that stretch ends at 2.30 eV. It is over 1 at the plasmon, so no clear window, in which it would stay under 1, opens there.", "At 633 nm, by axis, ε is −0.62 + 2.1i along a, 8.0 + 1.5i along b and 2.0 + 0.82i along c. Depending on the polarisation, it reflects 29% along a, 23% along b and 5% along c, a contrast of 24 points.", "Between 0.5 and 5 eV, a small sphere of it in water absorbs with its most prominent peak at 1.42 eV, where its cross-section for each volume is 24 μm² per μm³ and ε is −2.5 + 2.8i for the polarisation that absorbs most. The sphere's plasmon needs ε₁ near −3.5 and a small ε₂.", "From 0.34 eV to 0.50 eV the crystal is hyperbolic: ε₁ is negative for one polarisation and positive for another, and in both larger in size than ε₂. The loss matters least at 0.40 eV, where ε is −15 + 21i along a, 4.2 + 2.8i along b and −26 + 17i along c. Its lower end is set by the positive ε₁, and just beyond it ε is 3.4 + 3.6i along b. Its upper end is set by the negative ε₁, and just beyond it ε is −12 + 13i along c."]}, "run_times": {"this_property": ["r²SCAN single point with independent-particle optics (18 atoms, 200 k-points, 100-point k-mesh for the optics, 190 bands, k·p interpolation between the k-points): 41 s on 16 vCPUs (AMD EPYC)."]}}